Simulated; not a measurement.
{"material": "amorphous SiO₂ on InAlAs₂", "family": "amorphous insulators on silicon, germanium and other cubic channels", "design": {"channel": "InAlAs2", "host": "Si", "guest": null, "share": 0.1, "nitrogen": 0}, "what": "one periodic stack of amorphous SiO₂ and InAlAs₂(001), with two interfaces", "formula": "Al24In24As40O118Si53", "method": "A stack is periodic, with two abrupt interfaces on InAlAs₂(001), and has no native oxide, interlayer, hydrogen or fixed charge. Both of the channel's faces end in Al and In. The insulator has just enough extra anions to take the electrons of the faces' cut bonds. The channel is an unstrained, ordered cell of eight atoms, and not a random alloy. The insulator was melted and quenched between the faces by the learned potential PET-MAD, with every mass set to 25 u, under restraints that keep the channel whole, its back bonds free of anions, the anions apart and the film unpolarised. Then r²SCAN relaxed it for up to about eight steps at one k-point, with the channel's inner planes held, and lined up the two sides by the potentials at their atoms. The insulator's edges are medians over 6 cells of the glass alone, which PET-MAD quenched and r²SCAN relaxed. They are from PBE0 with 1/ε∞ of exact exchange, in one snapshot of PET-MAD's zero-point and 300 K vibrations. The channel's edges are HSE06's at r²SCAN's lattice, with the valence edge raised as spin–orbit coupling raises r²SCAN's. The code is our DFT code, but for the channel's lattice and spin–orbit shift and the glass's ε∞, which are VASP's.", "check_against_measurements": {"summary": "This method failed its check, against internal photoemission from one group on 12 channels and photoemission from seven groups on silicon. Between channels, a change in the insulator's conduction edge over the channel's valence edge was 0.68 eV off (root mean square), where 0.5 was allowed and predicting no change gives 0.70. A change of insulator was 0.69 eV off for electrons, against 0.64, and 0.87 for holes, against 0.92. Without silica, both were about twice as far off as predicting no change. Against internal photoemission, the conduction edges of insulators other than silica lay 0.5 eV too low on silicon, on average, and 0.5 eV too high on germanium. Barriers for holes were 0.7 eV too high on average, and Al₂O₃'s and HfO₂'s on silicon 0.9 to 2.3 eV too high. Nine of the alloy channels weren't compared, SiGe among them. The channel's gap, which the barrier for electrons subtracts, is unchecked, as are the density, the permittivity and the bonds.", "properties": {}}, "caveats": ["The potential feels no long-range field, and it sets where the ions near the interface end up, and so the interface's dipole. Melting eight pairs again in r²SCAN moved their mean barriers by up to 0.7 eV, and the standard errors leave that out.", "A stack has a gap if r²SCAN gives it over 0.3 eV at its one k-point. The others are averaged in, and the mean is unsound if they are the majority.", "By our own rule, a cell is partly crystallised if its cations' strongest Bragg peak is over half a perfect crystal's. Glassy ones have 0.15 to 0.4 of it, and some lie between.", "The hybrid's gaps of these glasses can miss those of real films by about 2 eV either way. Silica's is 9.9 eV against a measured 8.9 (Afanas'ev and Stesmans, 2000)."], "this_stack": {"electron_barrier_ev": 2.757, "hole_barrier_ev": 5.711, "r2scan_gap_at_one_k_point_ev": 1.361}, "mean_of_all_stacks": {"electron_barrier_ev": 3.453, "hole_barrier_ev": 5.015, "percent_with_a_gap": 90.0}, "partly_crystallised": false, "strongest_bragg_peak_of_the_cations": 0.212, "mean_atom_of_the_channel_faces": {"bonds_to_insulator_anions": 2.0, "bonds_to_insulator_cations": 0.062, "bonds_along_the_face": 0.0, "share_with_under_four_bonds": 0.312}, "largest_force_left_ev_angstrom": 0.06, "quench_ps": 13.8, "structure_from_learned_potential": {"lattice_angstrom": [[11.771, 0.0, 0.0], [0.0, 11.771, 0.0], [0.0, 0.0, 33.097]], "sites_fractional": [["Al", 0.0263, 0.018, 0.4413], ["In", 0.2645, 0.2473, 0.4336], ["Al", 0.0185, 0.4548, 0.4419], ["In", 0.2486, 0.7401, 0.4274], ["Al", 0.4717, 0.0701, 0.4704], ["In", 0.7616, 0.269, 0.4189], ["Al", 0.4246, 0.4561, 0.4829], ["In", 0.7742, 0.7481, 0.4408], ["As", 0.1274, 0.3669, 0.3901], ["As", 0.4074, 0.1153, 0.3987], ["As", 0.1134, 0.8822, 0.3941], ["As", 0.4093, 0.611, 0.4064], ["As", 0.6013, 0.3952, 0.3969], ["As", 0.8957, 0.1151, 0.3937], ["As", 0.6157, 0.8727, 0.4063], ["As", 0.9091, 0.6116, 0.403], ["Al", 0.001, 0.2485, 0.3516], ["In", 0.2584, 0.0068, 0.3543], ["Al", 1.0, 0.7487, 0.3543], ["In", 0.2649, 0.5112, 0.3557], ["Al", 0.5077, 0.2546, 0.3546], ["In", 0.7427, 0.9874, 0.3557], ["Al", 0.5083, 0.7474, 0.3588], ["In", 0.753, 0.5042, 0.3552], ["As", 0.1142, 0.125, 0.3112], ["As", 0.3858, 0.375, 0.3112], ["As", 0.1142, 0.625, 0.3112], ["As", 0.3858, 0.875, 0.3112], ["As", 0.6142, 0.125, 0.3112], ["As", 0.8858, 0.375, 0.3112], ["As", 0.6142, 0.625, 0.3112], ["As", 0.8858, 0.875, 0.3112], ["Al", 0.0, 0.0, 0.2667], ["In", 0.25, 0.25, 0.2667], ["Al", 0.0, 0.5, 0.2667], ["In", 0.25, 0.75, 0.2667], ["Al", 0.5, 0.0, 0.2667], ["In", 0.75, 0.25, 0.2667], ["Al", 0.5, 0.5, 0.2667], ["In", 0.75, 0.75, 0.2667], ["As", 0.1142, 0.375, 0.2223], ["As", 0.3858, 0.125, 0.2223], ["As", 0.1142, 0.875, 0.2223], ["As", 0.3858, 0.625, 0.2223], ["As", 0.6142, 0.375, 0.2223], ["As", 0.8858, 0.125, 0.2223], ["As", 0.6142, 0.875, 0.2223], ["As", 0.8858, 0.625, 0.2223], ["Al", 0.0, 0.25, 0.1778], ["In", 0.25, 0.0, 0.1778], ["Al", 0.0, 0.75, 0.1778], ["In", 0.25, 0.5, 0.1778], ["Al", 0.5, 0.25, 0.1778], ["In", 0.75, 0.0, 0.1778], ["Al", 0.5, 0.75, 0.1778], ["In", 0.75, 0.5, 0.1778], ["As", 0.1142, 0.125, 0.1334], ["As", 0.3858, 0.375, 0.1334], ["As", 0.1142, 0.625, 0.1334], ["As", 0.3858, 0.875, 0.1334], ["As", 0.6142, 0.125, 0.1334], ["As", 0.8858, 0.375, 0.1334], ["As", 0.6142, 0.625, 0.1334], ["As", 0.8858, 0.875, 0.1334], ["Al", 0.0074, 0.9994, 0.0889], ["In", 0.246, 0.2526, 0.0863], ["Al", 0.007, 0.4982, 0.0873], ["In", 0.2348, 0.7649, 0.0871], ["Al", 0.4997, 0.9975, 0.0877], ["In", 0.7444, 0.2551, 0.0897], ["Al", 0.4918, 0.5113, 0.0914], ["In", 0.7482, 0.7484, 0.0868], ["As", 0.103, 0.3639, 0.0389], ["As", 0.3829, 0.1191, 0.0429], ["As", 0.1031, 0.8843, 0.0377], ["As", 0.3766, 0.6354, 0.0462], ["As", 0.6115, 0.3953, 0.0512], ["As", 0.8854, 0.1229, 0.0486], ["As", 0.6005, 0.8662, 0.0397], ["As", 0.9056, 0.6397, 0.0465], ["Al", 0.9146, 0.2565, 0.9917], ["In", 0.2403, 0.0091, 0.9918], ["Al", 0.9784, 0.7438, 0.9843], ["In", 0.247, 0.5004, 0.0049], ["Al", 0.5217, 0.246, 0.0113], ["In", 0.7724, 0.973, 0.0069], ["Al", 0.4514, 0.7651, 0.9932], ["In", 0.768, 0.5052, 0.0097], ["O", 0.3195, 0.8236, 0.6173], ["O", 0.7298, 0.8413, 0.9149], ["O", 0.3146, 0.3784, 0.4671], ["O", 0.1162, 0.6995, 0.9713], ["O", 0.24, 0.8245, 0.8336], ["O", 0.5473, 0.6819, 0.7166], ["O", 0.2652, 0.1004, 0.734], ["O", 0.6815, 0.0346, 0.9476], ["O", 0.5727, 0.4619, 0.7271], ["Si", 0.0389, 0.4639, 0.5336], ["Si", 0.6254, 0.9558, 0.5263], ["O", 0.2452, 0.0262, 0.8104], ["O", 0.8944, 0.8831, 0.9696], ["O", 0.444, 0.9334, 0.8205], ["Si", 0.6148, 0.6096, 0.9459], ["Si", 0.1907, 0.4798, 0.6087], ["O", 0.7063, 0.5845, 0.8237], ["O", 0.48, 0.2072, 0.601], ["Si", 0.8892, 0.025, 0.5148], ["Si", 0.6469, 0.9487, 0.911], ["Si", 0.3496, 0.4148, 0.6712], ["O", 0.2234, 0.2379, 0.7959], ["Si", 0.7281, 0.214, 0.6619], ["O", 0.1605, 0.8197, 0.6751], ["O", 0.646, 0.6266, 0.8982], ["Si", 0.5043, 0.5539, 0.5646], ["Si", 0.4812, 0.4191, 0.8469], ["Si", 0.9193, 0.6971, 0.5435], ["O", 0.1159, 0.4339, 0.863], ["O", 0.9615, 0.5696, 0.5491], ["O", 0.1459, 0.4454, 0.5637], ["Si", 0.7442, 0.0763, 0.838], ["Si", 0.6075, 0.6339, 0.8526], ["O", 0.6312, 0.6081, 0.5539], ["Si", 0.951, 0.2401, 0.8614], ["Si", 0.6168, 0.2865, 0.4999], ["Si", 0.5538, 0.2252, 0.8011], ["Si", 0.4788, 0.0709, 0.593], ["O", 0.9579, 0.0083, 0.557], ["Si", 0.9976, 0.1636, 0.6574], ["O", 0.9231, 0.871, 0.8846], ["O", 0.648, 0.2598, 0.9238], ["O", 0.94, 0.3366, 0.8968], ["Si", 0.3148, 0.9399, 0.8386], ["Si", 0.3245, 0.6501, 0.7806], ["O", 0.0583, 0.1596, 0.8746], ["O", 0.1599, 0.7115, 0.4781], ["Si", 0.2588, 0.7107, 0.8612], ["O", 0.2328, 0.3997, 0.6979], ["O", 0.6783, 0.0877, 0.6689], ["O", 0.9115, 0.1562, 0.5012], ["O", 0.3247, 0.9586, 0.8872], ["O", 0.5309, 0.248, 0.7534], ["O", 0.6353, 0.8276, 0.5444], ["O", 0.9846, 0.6874, 0.7347], ["O", 0.6802, 0.2925, 0.6977], ["Si", 0.8377, 0.6043, 0.8154], ["O", 0.8068, 0.7063, 0.5081], ["Si", 0.4815, 0.5623, 0.7208], ["Si", 0.8911, 0.7863, 0.7238], ["Si", 0.3088, 0.7056, 0.5922], ["O", 0.4823, 0.3808, 0.8931], ["Si", 0.0177, 0.9538, 0.7715], ["Si", 0.1673, 0.1818, 0.9061], ["O", 0.5452, 0.9511, 0.4873], ["O", 0.7557, 0.9971, 0.5183], ["O", 0.8577, 0.5516, 0.7697], ["Si", 0.7096, 0.1731, 0.9548], ["O", 0.9136, 0.7006, 0.9371], ["O", 0.3575, 0.8599, 0.9631], ["Si", 0.2104, 0.0536, 0.5029], ["O", 0.6166, 0.8789, 0.688], ["O", 0.2735, 0.2045, 0.8748], ["O", 0.5698, 0.1791, 0.4755], ["Si", 0.099, 0.3949, 0.6848], ["O", 0.4739, 0.0507, 0.7038], ["O", 0.2294, 0.701, 0.7474], ["O", 0.0634, 0.0832, 0.7701], ["Si", 0.3407, 0.0203, 0.7052], ["O", 0.3306, 0.8892, 0.7219], ["O", 0.1565, 0.6752, 0.8903], ["O", 0.1411, 0.0975, 0.4618], ["O", 0.5318, 0.434, 0.5888], ["O", 0.8237, 0.7269, 0.5781], ["O", 0.0122, 0.4691, 0.7123], ["O", 0.6011, 0.8544, 0.7664], ["O", 0.9252, 0.3421, 0.4531], ["Si", 0.1576, 0.7859, 0.5181], ["Si", 0.1992, 0.1148, 0.7772], ["O", 0.1512, 0.1145, 0.5418], ["Si", 0.0602, 0.4005, 0.9076], ["O", 0.7521, 0.2985, 0.4874], ["O", 0.0322, 0.0356, 0.6751], ["O", 0.811, 0.9635, 0.8217], ["Si", 0.0231, 0.4471, 0.8272], ["O", 0.1879, 0.0869, 0.9395], ["Si", 0.0723, 0.0615, 0.5775], ["O", 0.5784, 0.3474, 0.8223], ["O", 0.5023, 0.6821, 0.9551], ["O", 0.9367, 0.8322, 0.6794], ["O", 0.6018, 0.4709, 0.9507], ["Si", 0.2179, 0.8133, 0.7211], ["O", 0.9032, 0.9071, 0.7493], ["O", 0.8381, 0.1654, 0.8541], ["Si", 0.5144, 0.8266, 0.8034], ["O", 0.5217, 0.9006, 0.9139], ["O", 0.0696, 0.5083, 0.7855], ["O", 0.0887, 0.4498, 0.6397], ["O", 0.0373, 0.1576, 0.6103], ["O", 0.2741, 0.6181, 0.8244], ["O", 0.4083, 0.5384, 0.6796], ["O", 0.5587, 0.4007, 0.4857], ["O", 0.5668, 0.0428, 0.5574], ["Si", 0.5474, 0.3538, 0.9344], ["O", 0.7122, 0.643, 0.9766], ["O", 0.1879, 0.9179, 0.5069], ["O", 0.049, 0.5146, 0.9329], ["O", 0.3045, 0.411, 0.6241], ["O", 0.4259, 0.54, 0.5252], ["Si", 0.3913, 0.8625, 0.9147], ["O", 0.9743, 0.3173, 0.8202], ["O", 0.0641, 0.261, 0.6821], ["O", 0.7617, 0.7461, 0.7233], ["O", 0.4493, 0.3228, 0.6831], ["O", 0.8461, 0.1719, 0.9553], ["O", 0.4628, 0.3015, 0.9675], ["O", 0.3396, 0.0882, 0.4941], ["Si", 0.5735, 0.0022, 0.6743], ["Si", 0.3191, 0.2507, 0.8321], ["Si", 0.5775, 0.303, 0.5914], ["O", 0.8642, 0.1942, 0.6598], ["O", 0.8634, 0.7411, 0.8191], ["O", 0.0206, 0.898, 0.815], ["O", 0.5174, 0.9911, 0.6302], ["Si", 0.8628, 0.8206, 0.9256], ["Si", 0.5574, 0.3292, 0.7157], ["O", 0.0762, 0.4873, 0.4879], ["O", 0.869, 0.3881, 0.9846], ["O", 0.4993, 0.554, 0.842], ["O", 0.4343, 0.178, 0.8199], ["Si", 0.8995, 0.865, 0.837], ["O", 0.357, 0.3827, 0.8301], ["O", 0.2637, 0.549, 0.9462], ["O", 0.4345, 0.648, 0.591], ["O", 0.3683, 0.7443, 0.8895], ["O", 0.1058, 0.8975, 0.7354], ["O", 0.6527, 0.1839, 0.9989], ["Si", 0.6299, 0.7892, 0.7246], ["O", 0.2867, 0.0187, 0.6598], ["O", 0.9492, 0.3562, 0.5333], ["O", 0.4194, 0.746, 0.7842], ["O", 0.6612, 0.1386, 0.8054], ["O", 0.9405, 0.9522, 0.4774], ["Si", 0.1471, 0.6136, 0.9349], ["O", 0.0263, 0.7788, 0.5365], ["O", 0.9234, 0.5328, 0.8434], ["O", 0.2545, 0.7421, 0.5489], ["O", 0.3506, 0.0268, 0.5835], ["Si", 0.7117, 0.7166, 0.5484], ["Si", 0.8882, 0.2897, 0.497], ["Si", 0.9839, 0.5529, 0.7499], ["O", 0.5832, 0.7639, 0.8389], ["O", 0.684, 0.2777, 0.6212], ["Si", 0.2768, 0.954, 0.6163], ["O", 0.6591, 0.0275, 0.8718], ["O", 0.1445, 0.9614, 0.6006], ["O", 0.6257, 0.2709, 0.5475], ["Si", 0.0517, 0.9038, 0.6842], ["O", 0.1393, 0.3037, 0.9286], ["O", 0.3884, 0.5494, 0.7569], ["O", 0.2194, 0.6145, 0.6107]]}, "structure_after_r2scan": {"lattice_angstrom": [[11.771, 0.0, 0.0], [0.0, 11.771, 0.0], [0.0, 0.0, 33.097]], "sites_fractional": [["Al", 0.0149, 0.0187, 0.4432], ["In", 0.2579, 0.2558, 0.4367], ["Al", 0.006, 0.4623, 0.4441], ["In", 0.2417, 0.7431, 0.4299], ["Al", 0.4534, 0.0862, 0.4736], ["In", 0.757, 0.2678, 0.4199], ["Al", 0.4156, 0.4668, 0.4867], ["In", 0.7622, 0.7468, 0.438], ["As", 0.1193, 0.3712, 0.3935], ["As", 0.3993, 0.122, 0.4011], ["As", 0.1083, 0.884, 0.3962], ["As", 0.402, 0.6136, 0.4094], ["As", 0.5984, 0.393, 0.3981], ["As", 0.8907, 0.1167, 0.3945], ["As", 0.6069, 0.8739, 0.4067], ["As", 0.9032, 0.6139, 0.403], ["Al", 0.0004, 0.249, 0.3523], ["In", 0.2563, 0.0062, 0.3554], ["Al", 0.9998, 0.7495, 0.3543], ["In", 0.2616, 0.5091, 0.3567], ["Al", 0.5057, 0.2537, 0.3549], ["In", 0.7399, 0.9856, 0.3559], ["Al", 0.5043, 0.7458, 0.3587], ["In", 0.7496, 0.5005, 0.3549], ["As", 0.1142, 0.125, 0.3112], ["As", 0.3858, 0.375, 0.3112], ["As", 0.1142, 0.625, 0.3112], ["As", 0.3858, 0.875, 0.3112], ["As", 0.6142, 0.125, 0.3112], ["As", 0.8858, 0.375, 0.3112], ["As", 0.6142, 0.625, 0.3112], ["As", 0.8858, 0.875, 0.3112], ["Al", 0.0, 0.0, 0.2667], ["In", 0.25, 0.25, 0.2667], ["Al", 0.0, 0.5, 0.2667], ["In", 0.25, 0.75, 0.2667], ["Al", 0.5, 0.0, 0.2667], ["In", 0.75, 0.25, 0.2667], ["Al", 0.5, 0.5, 0.2667], ["In", 0.75, 0.75, 0.2667], ["As", 0.1142, 0.375, 0.2223], ["As", 0.3858, 0.125, 0.2223], ["As", 0.1142, 0.875, 0.2223], ["As", 0.3858, 0.625, 0.2223], ["As", 0.6142, 0.375, 0.2223], ["As", 0.8858, 0.125, 0.2223], ["As", 0.6142, 0.875, 0.2223], ["As", 0.8858, 0.625, 0.2223], ["Al", 0.0, 0.25, 0.1778], ["In", 0.25, 0.0, 0.1778], ["Al", 0.0, 0.75, 0.1778], ["In", 0.25, 0.5, 0.1778], ["Al", 0.5, 0.25, 0.1778], ["In", 0.75, 0.0, 0.1778], ["Al", 0.5, 0.75, 0.1778], ["In", 0.75, 0.5, 0.1778], ["As", 0.1142, 0.125, 0.1334], ["As", 0.3858, 0.375, 0.1334], ["As", 0.1142, 0.625, 0.1334], ["As", 0.3858, 0.875, 0.1334], ["As", 0.6142, 0.125, 0.1334], ["As", 0.8858, 0.375, 0.1334], ["As", 0.6142, 0.625, 0.1334], ["As", 0.8858, 0.875, 0.1334], ["Al", 0.0043, 0.0009, 0.0896], ["In", 0.2417, 0.2564, 0.0874], ["Al", 0.0047, 0.4995, 0.0872], ["In", 0.2328, 0.7651, 0.0876], ["Al", 0.496, 0.9994, 0.0881], ["In", 0.7419, 0.258, 0.0907], ["Al", 0.4892, 0.5135, 0.0917], ["In", 0.7436, 0.7512, 0.0875], ["As", 0.0966, 0.3611, 0.0391], ["As", 0.3744, 0.1195, 0.0445], ["As", 0.0967, 0.8834, 0.0389], ["As", 0.3707, 0.633, 0.0462], ["As", 0.6105, 0.3985, 0.052], ["As", 0.8815, 0.1246, 0.0497], ["As", 0.5919, 0.8651, 0.0406], ["As", 0.9019, 0.6447, 0.0478], ["Al", 0.9011, 0.2522, 0.9926], ["In", 0.2281, 0.0135, 0.9941], ["Al", 0.9677, 0.7509, 0.9865], ["In", 0.2432, 0.4945, 0.0054], ["Al", 0.5114, 0.2503, 0.0156], ["In", 0.7603, 0.9782, 0.01], ["Al", 0.4406, 0.7663, 0.9948], ["In", 0.7658, 0.5093, 0.0109], ["O", 0.2976, 0.8305, 0.6219], ["O", 0.7108, 0.8422, 0.9203], ["O", 0.3102, 0.3781, 0.4745], ["O", 0.1036, 0.7017, 0.9741], ["O", 0.2139, 0.8299, 0.838], ["O", 0.5209, 0.6871, 0.7204], ["O", 0.2386, 0.1019, 0.7379], ["O", 0.6584, 0.0359, 0.9505], ["O", 0.547, 0.4678, 0.7313], ["Si", 0.0193, 0.4722, 0.5364], ["Si", 0.6106, 0.9665, 0.5271], ["O", 0.2191, 0.0308, 0.8148], ["O", 0.8816, 0.8881, 0.9718], ["O", 0.4187, 0.9379, 0.8239], ["Si", 0.601, 0.6103, 0.9468], ["Si", 0.1696, 0.4864, 0.6114], ["O", 0.6743, 0.5884, 0.8231], ["O", 0.4578, 0.2171, 0.6004], ["Si", 0.8745, 0.0327, 0.5162], ["Si", 0.6273, 0.9484, 0.9142], ["Si", 0.3255, 0.4189, 0.6742], ["O", 0.1956, 0.241, 0.7992], ["Si", 0.7044, 0.2195, 0.666], ["O", 0.1335, 0.8237, 0.6773], ["O", 0.6341, 0.6295, 0.8992], ["Si", 0.4871, 0.5639, 0.5696], ["Si", 0.4537, 0.4197, 0.8515], ["Si", 0.901, 0.7024, 0.5454], ["O", 0.0855, 0.442, 0.8657], ["O", 0.9436, 0.5761, 0.5544], ["O", 0.1264, 0.452, 0.5667], ["Si", 0.7208, 0.0792, 0.8405], ["Si", 0.5822, 0.6359, 0.8551], ["O", 0.6134, 0.6199, 0.56], ["Si", 0.9247, 0.2445, 0.8645], ["Si", 0.6035, 0.3047, 0.5024], ["Si", 0.5284, 0.2297, 0.8041], ["Si", 0.4597, 0.0799, 0.5943], ["O", 0.9391, 0.0131, 0.5594], ["Si", 0.9735, 0.1691, 0.6594], ["O", 0.8989, 0.8732, 0.8862], ["O", 0.6258, 0.2599, 0.9272], ["O", 0.914, 0.3413, 0.8998], ["Si", 0.29, 0.9442, 0.8426], ["Si", 0.297, 0.6555, 0.7831], ["O", 0.0312, 0.1633, 0.8779], ["O", 0.1513, 0.7178, 0.4809], ["Si", 0.234, 0.7142, 0.8642], ["O", 0.209, 0.4029, 0.7011], ["O", 0.6555, 0.0949, 0.6774], ["O", 0.9029, 0.1637, 0.5043], ["O", 0.3033, 0.9618, 0.8912], ["O", 0.5093, 0.2534, 0.7564], ["O", 0.6209, 0.8364, 0.5437], ["O", 0.9565, 0.6926, 0.7372], ["O", 0.6587, 0.3024, 0.7012], ["Si", 0.8067, 0.6076, 0.8163], ["O", 0.7901, 0.7053, 0.5106], ["Si", 0.4557, 0.5673, 0.7241], ["Si", 0.8641, 0.7916, 0.7252], ["Si", 0.2885, 0.7126, 0.5961], ["O", 0.454, 0.3729, 0.8968], ["Si", 0.9912, 0.9558, 0.7735], ["Si", 0.1415, 0.1853, 0.9088], ["O", 0.5308, 0.9679, 0.4884], ["O", 0.7401, 0.0114, 0.5208], ["O", 0.8298, 0.5548, 0.771], ["Si", 0.6902, 0.1729, 0.9572], ["O", 0.8999, 0.7051, 0.94], ["O", 0.3429, 0.8616, 0.9663], ["Si", 0.1929, 0.0601, 0.5058], ["O", 0.5865, 0.8854, 0.6913], ["O", 0.2475, 0.2061, 0.8774], ["O", 0.5414, 0.2004, 0.4817], ["Si", 0.0758, 0.3995, 0.687], ["O", 0.4475, 0.0556, 0.7085], ["O", 0.2019, 0.7055, 0.7497], ["O", 0.0367, 0.0852, 0.7741], ["Si", 0.3146, 0.0243, 0.7082], ["O", 0.3033, 0.8928, 0.7246], ["O", 0.1327, 0.6767, 0.8933], ["O", 0.1255, 0.1012, 0.4647], ["O", 0.5131, 0.4455, 0.5956], ["O", 0.8069, 0.739, 0.5801], ["O", 0.9894, 0.4731, 0.7151], ["O", 0.5763, 0.8571, 0.7701], ["O", 0.9122, 0.3494, 0.4558], ["Si", 0.1412, 0.7918, 0.5205], ["Si", 0.1725, 0.1171, 0.7809], ["O", 0.1336, 0.1221, 0.545], ["Si", 0.0342, 0.4054, 0.9106], ["O", 0.7386, 0.2975, 0.4901], ["O", 0.0062, 0.0414, 0.678], ["O", 0.791, 0.9698, 0.8232], ["Si", 0.9927, 0.4525, 0.8299], ["O", 0.163, 0.0929, 0.943], ["Si", 0.0524, 0.0681, 0.5795], ["O", 0.5515, 0.3512, 0.8261], ["O", 0.4898, 0.6851, 0.956], ["O", 0.9104, 0.8376, 0.6812], ["O", 0.5808, 0.4733, 0.9506], ["Si", 0.1909, 0.8171, 0.7229], ["O", 0.8765, 0.9115, 0.7511], ["O", 0.8117, 0.1695, 0.8578], ["Si", 0.4873, 0.8303, 0.8064], ["O", 0.5019, 0.901, 0.9159], ["O", 0.0397, 0.5153, 0.7887], ["O", 0.0673, 0.4565, 0.6426], ["O", 0.0144, 0.1629, 0.6128], ["O", 0.2478, 0.6233, 0.8269], ["O", 0.3824, 0.543, 0.6833], ["O", 0.5559, 0.4247, 0.4884], ["O", 0.5513, 0.0472, 0.5606], ["Si", 0.5256, 0.3543, 0.9373], ["O", 0.6984, 0.6407, 0.9779], ["O", 0.1701, 0.9251, 0.5119], ["O", 0.0285, 0.5169, 0.9374], ["O", 0.2813, 0.4149, 0.6274], ["O", 0.4102, 0.5463, 0.5304], ["Si", 0.3714, 0.8637, 0.9175], ["O", 0.9471, 0.3215, 0.8232], ["O", 0.0395, 0.266, 0.6848], ["O", 0.7346, 0.7525, 0.7255], ["O", 0.4259, 0.3281, 0.6868], ["O", 0.8266, 0.171, 0.9568], ["O", 0.4461, 0.3075, 0.973], ["O", 0.3225, 0.095, 0.4985], ["Si", 0.5483, 0.0113, 0.6784], ["Si", 0.2923, 0.2542, 0.8348], ["Si", 0.5569, 0.3136, 0.5938], ["O", 0.8403, 0.1995, 0.6632], ["O", 0.8323, 0.744, 0.8215], ["O", 0.9961, 0.8944, 0.8161], ["O", 0.4972, 0.008, 0.6338], ["Si", 0.8457, 0.8236, 0.9286], ["Si", 0.5347, 0.3357, 0.7189], ["O", 0.057, 0.4977, 0.4911], ["O", 0.864, 0.387, 0.9874], ["O", 0.4724, 0.5549, 0.849], ["O", 0.408, 0.183, 0.8223], ["Si", 0.8747, 0.8667, 0.8387], ["O", 0.3293, 0.3864, 0.8341], ["O", 0.2463, 0.5485, 0.9468], ["O", 0.4149, 0.6567, 0.5961], ["O", 0.344, 0.7464, 0.8926], ["O", 0.0793, 0.9015, 0.7374], ["O", 0.6398, 0.1843, 0.0023], ["Si", 0.6029, 0.7951, 0.7273], ["O", 0.2629, 0.0255, 0.6628], ["O", 0.9306, 0.3641, 0.5362], ["O", 0.3905, 0.7526, 0.787], ["O", 0.6347, 0.1422, 0.8093], ["O", 0.9257, 0.9579, 0.4796], ["Si", 0.1289, 0.6141, 0.9379], ["O", 0.009, 0.7822, 0.5378], ["O", 0.8896, 0.5355, 0.8453], ["O", 0.2338, 0.7488, 0.5534], ["O", 0.3317, 0.0327, 0.5867], ["Si", 0.6956, 0.7249, 0.55], ["Si", 0.8746, 0.2958, 0.4992], ["Si", 0.9568, 0.5575, 0.7519], ["O", 0.5529, 0.7656, 0.8423], ["O", 0.6574, 0.2782, 0.6252], ["Si", 0.2559, 0.9611, 0.6189], ["O", 0.6403, 0.0247, 0.8744], ["O", 0.1234, 0.9694, 0.6041], ["O", 0.6125, 0.294, 0.5506], ["Si", 0.0257, 0.9091, 0.6855], ["O", 0.1137, 0.3077, 0.9308], ["O", 0.3634, 0.5548, 0.7605], ["O", 0.2007, 0.6202, 0.6153]]}, "definitions": "The barrier for holes is the channel's valence edge less the insulator's, and that for electrons is the insulator's conduction edge less the channel's. By our own rule, the glass's valence edge passes over one filled level for every 20 anions, which in oxides usually puts it 0.2 to 0.7 eV under the highest, and with nitrogen can put it further. Its conduction edge passes over up to as many empty levels that are spread over fewer than ten atoms.", "run_times": ["r²SCAN and HSE06 on the channel's crystal in our DFT code (8 atoms): 322 s on 16 vCPUs (Intel Xeon).", "melt, quench and vibrations of the glass with PET-MAD, 6 runs (117 atoms): 2,438 to 2,602 s each on 4 vCPUs (AMD EPYC).", "r²SCAN relaxation of the glass in our DFT code, 6 runs (117 atoms): 114 to 294 s each on 16 vCPUs (AMD EPYC, Intel Xeon).", "levels of the glass in our DFT code, once with HSE06 and twice with dielectric-dependent PBE0, 6 runs (117 atoms): 205 to 374 s each on 16 vCPUs (AMD EPYC, Intel Xeon).", "melt and quench of the insulator on the channel with PET-MAD, 10 runs (259 atoms): 1,025 to 1,640 s each on 16 vCPUs (AMD EPYC).", "r²SCAN relaxation of the stack in our DFT code, 10 runs (259 atoms): 220 to 380 s each on 16 vCPUs (AMD EPYC, Intel Xeon)."]}